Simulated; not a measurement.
{"series": "Films of LiC6 (space group P6/mmm) with diffuse faces", "what_changes": "the face and the current's direction", "about": "These values are gathered from the members' own records, and the series may have further members that aren't given here. A pair of members is compared in the methods that have both. The methods disagree on it if two put it in opposite orders, each by more than any stated margin, and it's otherwise too close to tell if one is within that margin. Signs are counted likewise. A percentage is null where the mean size is within the margin. Agreement between methods doesn't show that they're right.", "quantities": [{"quantity": "the resistivity at 10 nm and 295 K, in µΩ cm", "methods_and_checks": ["Plane-wave PAW DFT, on perfect crystals, each at its functional's own 0 K lattice. Each film or square line is a flawless single crystal at 295 K, with the bulk's bands, and with walls that are assumed to scatter every electron diffusely. Grain boundaries, liners, surface states and confinement are left out, so the narrowest widths only show that model's limit. It's solved in the relaxation-time approximation, in which each state takes the transport time of the nearest patch of the Fermi surface in the bulk's full Boltzmann solution for scattering by phonons. A mean is over 192 evenly spread orientations, as for long grains in series. This model passed its lab check on elemental metals' films. With diffuse faces the main method differed from 16 measured rises in resistivity of thin single-crystal films, of 6 elemental metals and nearly all from one laboratory, by 39% on average (12 too low), where our limit for passing is 50%, and gave about half of the one magnet's. It differed from 12 less certain values by a factor of 1.5 on average. An earlier study of this model missed a stricter limit on more films. Lines are unchecked. No compound has a firm check. The indices count a conventional cell whose a, b and c are 4.31, 4.31 and 3.68 Å."], "members": [{"member": "(0001), with the current along [11-20]", "r²SCAN": 4.8, "PBEsol": 5.15, "RPBE": 5.18}, {"member": "(0001), with the current at right angles to [11-20]", "r²SCAN": 4.8, "PBEsol": 5.15, "RPBE": 5.18}, {"member": "(10-10), with the current along [0001]", "r²SCAN": 43.3, "PBEsol": 41.8, "RPBE": 70.6}, {"member": "(10-10), with the current at right angles to [0001]", "r²SCAN": 6.48, "PBEsol": 6.69, "RPBE": 7.63}, {"member": "(11-20), with the current along [0001]", "r²SCAN": 43.0, "PBEsol": 41.6, "RPBE": 71.1}, {"member": "(11-20), with the current at right angles to [0001]", "r²SCAN": 5.87, "PBEsol": 6.26, "RPBE": 6.84}, {"member": "(10-11), with the current along [-12-10]", "r²SCAN": 5.91, "PBEsol": 6.17, "RPBE": 6.83}, {"member": "(10-11), with the current at right angles to [-12-10]", "r²SCAN": 21.4, "PBEsol": 20.6, "RPBE": 35.3}], "agreement": {"margin": 0.2, "all methods": {"on_each_member's_sign": {"agree": 8, "disagree": 0}, "on_each_pair's_order": {"agree": 25, "disagree": 1, "too_close_to_tell": 2}}, "PBEsol against r²SCAN": {"on_each_member's_sign": {"agree": 8, "disagree": 0}, "on_each_pair's_order": {"agree": 25, "disagree": 0, "too_close_to_tell": 3}, "mean_difference": -0.267, "mean_absolute_difference_as_percent_of_the_mean_size": 3.9, "mean_absolute_difference_in_changes_between_members_as_percent_of_their_mean_size": 5.0}, "RPBE against r²SCAN": {"on_each_member's_sign": {"agree": 8, "disagree": 0}, "on_each_pair's_order": {"agree": 25, "disagree": 1, "too_close_to_tell": 2}, "mean_difference": 9.14, "mean_absolute_difference_as_percent_of_the_mean_size": 53.9, "mean_absolute_difference_in_changes_between_members_as_percent_of_their_mean_size": 72.4}}}]}